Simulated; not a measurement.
{"formula": "Zr2NiP", "space_group": "Amm2", "property": "orbital make-up of the electronic states", "method": {"name": "r²SCAN, with Löwdin's projections of the states", "program": "our DFT code", "known_error": "In our tests on 61 crystals, our DFT code and VASP agreed within 0.05 eV on a centre and 1 point on a share nine times in ten, but another choice of orbitals often changes a share by 10 to 60% of itself, and typically moves a centre by 0.1 eV, or by 0.3 for an early metal's d and 0.7 for a metal's p."}, "notes": ["Our DFT code projects the states on free atoms' orbitals, made orthogonal by Löwdin's method, and our own script averages over energy, so counts and shares are approximate.", "A shell's centre is the mean energy of the middle 80% of its filled states, over all its element's atoms, and its marks are the means around their 10% and 90% points. Its count includes its share of the bonds, so a formally empty shell has one too.", "Energies are from the Fermi level, and states are counted down to −12 eV, or −17 for Zr 4d and P 3p. A shell may have gaps between its marks, so its centre is a mean and needn't be a level. Weight in a distant band can pull a mark far out, and the centre too.", "Densities of states are of both spins, and are converged to about 5%, except beside narrow peaks and in dips. Those at the Fermi level are averaged over about 0.1 eV, so beside a steep edge they take in its tail.", "The rest of the states lies in shells that aren't named, such as most elements' outer s, or in no orbital, as between the atoms. Most metals' empty p shells aren't projected on, so their neighbours' counts and shares take in part of that weight."], "caution": "The crystal's structure or ground state is in some doubt; see the notes after the results.", "values": {"filled_shells": {"Zr 4d": {"electrons_per_atom": 3.1, "centre_eV": -2.18, "lower_mark_eV": -6.0, "upper_mark_eV": -0.3}, "Ni 3d": {"electrons_per_atom": 8.8, "centre_eV": -2.25, "lower_mark_eV": -3.7, "upper_mark_eV": -1.0}, "P 3p": {"electrons_per_atom": 3.8, "centre_eV": -4.4, "lower_mark_eV": -5.9, "upper_mark_eV": -1.6}}, "states_at_the_fermi_level_per_eV_per_atom": 0.68, "mean_states_per_eV_per_atom_in_ranges_from_the_fermi_level": {"−1.5 to 0 eV": 0.8, "−0.3 to 0 eV": 0.9, "0 to 0.3 eV": 0.6, "0 to 1.5 eV": 0.52}, "shares_at_the_fermi_level_percent": {"Zr 4d": 66, "Ni 3d": 20, "P 3p": 2, "the rest": 12}, "states_at_the_fermi_level_per_eV_per_atom_of_its_element": {"Zr 4d": 0.9, "Ni 3d": 0.55, "P 3p": 0.051}}, "structure": {"cell": {"a": 3.668, "b": 3.671, "c": 9.917}, "sites": [["Zr", "2a", 0, 0, 0], ["Zr", "2b", 0.5, 0, 0.2941], ["Ni", "2a", 0, 0, 0.715], ["P", "2b", 0.5, 0, 0.5753]], "relaxed_in": "r²SCAN", "starting_structure": "a calculated one from the Alexandria database"}, "ground_state": {"method": "r²SCAN", "program": "our DFT code", "energy_above_hull_meV_per_atom": 17, "magnetic_order": "none"}, "notes_on_the_results": {"notes": ["Within 1.5 eV of the Fermi level the density of states, per eV and atom and averaged over about 0.1 eV, is highest (1.17) at −0.35 eV. It stays above half of that from −0.68 to +0.18 eV. Within 1.5 eV of the Fermi level it is lowest (0.30) at +1.45 eV.", "The remaining notes are on the crystal's structure and ground state.", "The crystal lies 17 meV per atom above another structure of this formula, one from the Materials Project in space group P2_1/m."]}, "run_times": {"this_property": ["Our DFT code, r²SCAN single point with density of states (4 atoms, 10×10×10 k-mesh, 6,498-point k-mesh for the density of states): 26 s on 16 vCPUs (AMD EPYC)."]}}